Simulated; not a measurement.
{"formula": "InHfS2", "space_group": "R3m", "property": "plasma frequency and Fermi velocity", "method": {"name": "r²SCAN", "program": "The DFT code and BoltzTraP2 26.3.1", "known_error": "In our tests on 28 metals, its plasma frequencies missed the measured ones by 13% in the median and were mostly too high, most of all in the magnets Fe and FeSn, at 1.7 and 2.6 times the measured."}, "notes": ["BoltzTraP2 interpolated the bands from 256 irreducible k-points. The sums over the Fermi surface are at 300 K, without spin–orbit coupling. The plasma frequency is Drude's, unscreened. All electrons are taken to have one mean free path λ, which isn't calculated. Correlations that make electrons heavier are left out."], "values": {"plasma_frequency_eV": 3.92, "rms_fermi_velocity_1e5_m_per_s": 5.82, "resistivity_times_mean_free_path_1e-16_ohm_m2": 19.8, "lowest_plasma_frequency_eV": 1.47, "highest_plasma_frequency_eV": 4.68, "resistivity_times_mean_free_path_along_best_axis_1e-16_ohm_m2": 14.0, "resistivity_times_mean_free_path_along_worst_axis_1e-16_ohm_m2": 125}, "structure": {"cell": {"a": 3.557, "c": 25.935}, "sites": [["In", "3a", 0, 0, 0], ["Hf", "3a", 0, 0, 0.1639], ["S", "3a", 0, 0, 0.5551], ["S", "3a", 0, 0, 0.7725]], "relaxed_in": "r²SCAN", "starting_structure": "a calculated one from the Alexandria database"}, "ground_state": {"method": "r²SCAN", "program": "dft", "energy_above_hull_meV_per_atom": 70, "magnetic_order": "none"}, "notes_on_the_results": {"notes": ["The plasma frequency is 4.68 eV in the ab plane and 1.47 along c, with a root mean square of 3.92. On their own k-mesh, these sums have 0.41 states per eV and atom at the Fermi level.", "The resistivity times λ is 14.0 × 10⁻¹⁶ Ω m² in the ab plane and 125 along c, with a harmonic mean of 19.8."]}, "run_times": {"this_property": ["r²SCAN single point with band energies, 3 runs (4 atoms, 578 k-points): from 18 s (bands at 111 k-points) to 38 s (bands at 320 k-points) on 4 vCPUs (Intel Xeon), summing to 87 s.", "BoltzTraP2, band interpolation and Boltzmann transport, 2 runs (4 atoms, 2 bands): 6 s (111 irreducible k-points) and 6 s (256 irreducible k-points) on 4 vCPUs (AMD EPYC).", "Together these used 6.6 vCPU-minutes."]}}